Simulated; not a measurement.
{"formula": "Ti8FeAg3", "space_group": "P4/mmm", "property": "magnetic ground state among collinear orders", "method": {"name": "r²SCAN", "program": "dft", "known_error": "On metals of V to Ni other than oxides and halides in our tests, it told rightly whether a magnet has a net moment or is an antiferromagnet in 82 of 96, made strong magnets' net moments 14% too large on average, and gave moments to 13 of 22 that have no magnetic order. Its competing phases and elements may have used any of our builds. Put on one zero, their energies agreed within 0.13 meV per atom in nine of ten, but about one magnetic run in fifty ended in another state."}, "notes": ["r²SCAN puts the magnetic metals Cr, Fe and Co too low in energy beside many of their compounds, so one that has been made can seem unstable, most of all where that element is among its competing phases."], "values": {"magnetic_order": "none", "kind_of_order_is_decided_in_this_method": true, "net_moment_μB_per_formula_unit": 0.0}, "structure": {"cell": {"a": 2.946, "c": 22.587}, "sites": [["Ti", "2g", 0, 0, 0.1481], ["Ti", "2g", 0, 0, 0.3278], ["Ti", "2h", 0.5, 0.5, 0.065], ["Ti", "2h", 0.5, 0.5, 0.41], ["Fe", "1a", 0, 0, 0], ["Ag", "1b", 0, 0, 0.5], ["Ag", "2h", 0.5, 0.5, 0.238]], "relaxed_in": "r²SCAN", "starting_structure": "a guess, made by putting other elements into another crystal's structure, and relaxing or resizing it with learned potentials"}, "ground_state": {"method": "r²SCAN", "program": "dft", "energy_above_hull_meV_per_atom": 11}, "notes_on_the_results": {"notes": ["No lower state came from starting with parallel or opposed spins."]}}